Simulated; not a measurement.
{"formula": "CaCuSn2", "space_group": "Cmcm", "property": "optical response and colour of a metal", "method": {"name": "r²SCAN", "program": "dft", "known_error": "In our tests on 21 metals, its reflectance near 633 nm missed the measured one by 4 percentage points in the median, but by 19 to 28 in copper, TiN and AuAl₂, and in an earlier test by 38 in VN."}, "notes": ["The spectrum is that of independent particles, without local fields or spin–orbit coupling. The free electrons' damping isn't calculated, but taken as 0.1 eV. The transitions between bands are smeared by 0.1 eV, and their lifetimes, which would smooth peaks and dips, are left out.", "A reflectance is a flat surface's at normal incidence, and the colour is that of its mirror reflection in daylight. They and ε are means over polarisations. The film is free-standing and has that mean ε, and the sunlight is AM1.5G. The sphere is far smaller than the wavelength, and a value for a range is a mean over photon energy. The dip is the lowest clear local minimum from 390 to 750 nm, and its place is only rough.", "r²SCAN puts the filled d bands of Cu too high, so any transitions from them begin too low, in a true metal by some tenths of an eV.", "The lowest plasmon is taken as the first energy at which ε₁ rises through zero with an ε₂ under 2, or under 5 if that zero is sharp. The strongest peak of energy loss can lie far higher. Over 8 eV ε₁ often grazes zero, so the plasmon can be many eV wide, and another zero could have counted. Its energy hasn't been tested against measurement."], "values": {"unscreened_plasma_energy_of_free_electrons_eV": 4.92, "least_unscreened_plasma_energy_over_polarisations_eV": 2.4, "polarisation_of_plasmon_and_onset": "along a", "lowest_plasmon_eV": 12.56, "interband_onset_eV": null, "reflectance_percent": {"450 nm": 50, "550 nm": 52, "633 nm": 51, "650 nm": 52}, "permittivity_at_633_nm": {"ε1": 2.8, "ε2": 18}, "dip_in_reflectance": {"wavelength_nm": 470, "reflectance_percent": 49}, "interband_ε2": {"0.5 eV": 24, "0.75 eV": 17, "1 eV": 13, "1.25 eV": 20, "1.5 eV": 19, "2 eV": 18, "3 eV": 17, "5 eV": 6.1}, "colour_CIELAB": {"L*": 77, "a*": 0, "b*": 1, "C*": 1}, "sunlight_absorbed_by_an_opaque_piece_percent": 44, "daylight_through_a_10_nm_film_percent": 25, "width_of_hyperbolic_range_eV": 0.0, "absorption_of_a_small_sphere_in_water_um2_per_um3": {"400 to 700 nm": 15, "700 to 1350 nm": 6.4}, "mean_interband_ε2_from_800_to_2500_nm": 18}, "structure": {"cell": {"a": 4.463, "b": 19.373, "c": 4.434}, "sites": [["Ca", "4c", 0, 0.108, 0.25], ["Cu", "4c", 0, 0.3269, 0.25], ["Sn", "4c", 0, 0.4565, 0.25], ["Sn", "4c", 0, 0.7497, 0.25]], "relaxed_in": "r²SCAN", "starting_structure": "a guess, made by putting other elements into another crystal's structure, and relaxing or resizing it with learned potentials"}, "ground_state": {"method": "r²SCAN", "program": "dft", "energy_above_hull_meV_per_atom": 19, "magnetic_order": "none"}, "notes_on_the_results": {"notes": ["The free electrons' plasma energy is 4.92 eV (5.9 along a, 2.4 along b and 5.6 along c). The plasmon is given for light polarised along a, where the crystal conducts best. That polarisation's ε₁ first rises through zero at 1.33 eV, but with an ε₂ of 19 that is too damped to count as a plasmon. The lowest zero that is sharp, or has little loss, is the plasmon at 12.56 eV.", "Up to 8 eV, the mean ε₂ of the transitions between bands has a local peak of 21 at 1.4 eV. For light polarised along a, the ε₂ of the transitions between bands is already over 1 at 0.3 eV, the lowest energy that is looked at, so no onset is given. A clear window, in which it stays under 1 just above the plasmon, is looked for only where the plasmon lies under 5 eV.", "At 633 nm, by axis, ε is −2.8 + 13i along a, 9.8 + 22i along b and 1.3 + 20i along c.", "The absorption of a small sphere of it in water has no strong, clear peak between 0.5 and 5 eV, but rises to 85 μm² per μm³ by 5 eV. The sphere's plasmon needs ε₁ near −3.5 and a small ε₂.", "From 0.32 eV to 2.64 eV, ε₁ is negative for one polarisation and positive for another, and that is the widest of several such stretches. But to count as hyperbolic it has to be larger in size than ε₂ in both, and no such range is 0.05 eV wide. Within that stretch it comes nearest at 1.11 eV, where ε is −8.8 + 10i along a, 14 + 17i along b and −4.1 + 21i along c."]}, "run_times": {"this_property": ["r²SCAN single point with independent-particle optics (8 atoms, 320 k-points, 160-point k-mesh for the optics, 122 bands, k·p interpolation between the k-points): 1.7 min on 4 vCPUs (AMD EPYC)."]}}